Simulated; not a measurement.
{"series": "insertion in a surface bond, as the reaction changes (crystal: Si; face: (001)-2×1; cover of the other sites: H; a guest atom: with one P atom just under the site; at a surface Si atom)", "what_changes": "the reaction", "about": "These values are gathered from the members' own records, and the series may have further members that aren't given here. A pair of members is compared in the methods that have both. The methods disagree on it if two put it in opposite orders, each by more than any stated margin, and it's otherwise too close to tell if one is within that margin. Signs are counted likewise. A percentage is null where the mean size is within the margin. Agreement between methods doesn't show that they're right.", "quantities": [{"quantity": "the reaction energy, in eV", "methods_and_checks": ["Plane-wave PAW DFT on slabs in the DFT code, with no zero-point terms. A learned potential proposed the structures, r²SCAN+rVV10 converged them, and any other method is a single point on those. This sort of step hasn't been checked against measurements. Where 17 of our saddles' energies from the gas were set against experiments, mostly for small molecules on silicon and metals, r²SCAN+rVV10 was off by 0.38 eV on average (70% of their mean size), and too low in 16. On the same structures the error was 0.30 eV (55%) in rev-vdW-DF2, 0.28 eV (51%) in RPBE. RPBE has no dispersion term, so can put a state that dispersion binds, as it does a large adsorbed molecule, far too high. The methods' agreement is therefore also counted without it."], "members": [{"member": "SiCl₂(g) + H* → SiHCl₂*", "note": "Its own record lists a doubt. Its barrier is out of a deeper well, in which a bond has already changed. The program warned of one of its states in HSE06-D3(BJ).", "r²SCAN+rVV10": -1.99, "HSE06-D3(BJ)": -2.13, "rev-vdW-DF2": -1.71, "RPBE": -1.0}, {"member": "SiH₂(g) + H* → SiH₃*", "note": "Its own record lists a doubt. The program warned of one of its states in HSE06-D3(BJ).", "r²SCAN+rVV10": -2.96, "HSE06-D3(BJ)": -3.02, "rev-vdW-DF2": -2.74, "RPBE": -2.41}], "agreement": {"margin": 0.03, "all methods but RPBE": {"on_each_member's_sign": {"agree": 2, "disagree": 0}, "on_each_pair's_order": {"agree": 1, "disagree": 0}}, "all methods": {"on_each_member's_sign": {"agree": 2, "disagree": 0}, "on_each_pair's_order": {"agree": 1, "disagree": 0}}, "HSE06-D3(BJ) against r²SCAN+rVV10": {"on_each_member's_sign": {"agree": 2, "disagree": 0}, "on_each_pair's_order": {"agree": 1, "disagree": 0}, "mean_difference": -0.1, "mean_absolute_difference_as_percent_of_the_mean_size": 4.0, "mean_absolute_difference_in_changes_between_members_as_percent_of_their_mean_size": 8.2}, "rev-vdW-DF2 against r²SCAN+rVV10": {"on_each_member's_sign": {"agree": 2, "disagree": 0}, "on_each_pair's_order": {"agree": 1, "disagree": 0}, "mean_difference": 0.25, "mean_absolute_difference_as_percent_of_the_mean_size": 10.1, "mean_absolute_difference_in_changes_between_members_as_percent_of_their_mean_size": 6.2}, "RPBE against r²SCAN+rVV10": {"on_each_member's_sign": {"agree": 2, "disagree": 0}, "on_each_pair's_order": {"agree": 1, "disagree": 0}, "mean_difference": 0.77, "mean_absolute_difference_as_percent_of_the_mean_size": 31.1, "mean_absolute_difference_in_changes_between_members_as_percent_of_their_mean_size": 45.4}}}]}